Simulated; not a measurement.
{"formula": "CaLaPd", "space_group": "P2_1/c", "property": "optical response and colour of a metal", "method": {"name": "r²SCAN", "program": "dft", "known_error": "In our tests on 21 metals, its reflectance near 633 nm missed the measured one by 4 percentage points in the median, but by 19 to 28 in copper, TiN and AuAl₂, and in an earlier test by 38 in VN."}, "notes": ["The spectrum is that of independent particles, without local fields or spin–orbit coupling. The free electrons' damping isn't calculated, but taken as 0.1 eV. The transitions between bands are smeared by 0.1 eV, and their lifetimes, which would smooth peaks and dips, are left out.", "A reflectance is a flat surface's at normal incidence, and the colour is that of its mirror reflection in daylight. They and ε are means over polarisations. The film is free-standing and has that mean ε, and the sunlight is AM1.5G. The sphere is far smaller than the wavelength, and a value for a range is a mean over photon energy.", "r²SCAN misplaces the f levels of La, so the transitions from or to them are unreliable.", "The lowest plasmon is taken as the first energy at which ε₁ rises through zero with an ε₂ under 2, or under 5 if that zero is sharp. The strongest peak of energy loss can lie far higher. Over 8 eV ε₁ often grazes zero, so the plasmon can be many eV wide, and another zero could have counted. Its energy hasn't been tested against measurement."], "values": {"unscreened_plasma_energy_of_free_electrons_eV": 2.45, "least_unscreened_plasma_energy_over_polarisations_eV": 2.27, "polarisation_of_plasmon_and_onset": "in the direction in which the crystal conducts best", "lowest_plasmon_eV": 9.89, "interband_onset_eV": null, "reflectance_percent": {"450 nm": 46, "550 nm": 49, "633 nm": 57, "650 nm": 57}, "permittivity_at_633_nm": {"ε1": -5.5, "ε2": 12}, "interband_ε2": {"0.5 eV": 54, "0.75 eV": 39, "1 eV": 28, "1.25 eV": 24, "1.5 eV": 20, "2 eV": 12, "3 eV": 6.4, "5 eV": 5.4}, "plasmonic_quality_−ε1/ε2_at_633_nm": 0.45, "colour_CIELAB": {"L*": 76, "a*": 3, "b*": 5, "C*": 6}, "sunlight_absorbed_by_an_opaque_piece_percent": 44, "daylight_through_a_10_nm_film_percent": 39, "width_of_hyperbolic_range_eV": 0.0, "absorption_of_a_small_sphere_in_water_um2_per_um3": {"400 to 700 nm": 29, "700 to 1350 nm": 6.8}, "mean_interband_ε2_from_800_to_2500_nm": 31}, "structure": {"cell": {"a": 7.051, "b": 7.298, "c": 7.335, "beta": 97.24}, "sites": [["Ca", "4e", 0.1796, 0.1735, 0.3395], ["La", "4e", 0.3194, 0.6876, 0.4805], ["Pd", "4e", 0.4398, 0.0406, 0.687]], "relaxed_in": "r²SCAN", "starting_structure": "a calculated one from the Alexandria database"}, "ground_state": {"method": "r²SCAN", "program": "dft", "energy_above_hull_meV_per_atom": 63, "magnetic_order": "none"}, "notes_on_the_results": {"notes": ["The free electrons' plasma energy is 2.45 eV (2.6 along b, 2.5 at 6° from c and 2.3 nearly perpendicular to the bc plane). The plasmon is given for light polarised in the direction in which the crystal conducts best. That polarisation's ε₁ first rises through zero at 3.17 eV, but with an ε₂ of 7.3 that is too damped to count as a plasmon. The lowest zero that is sharp, or has little loss, is the plasmon at 9.89 eV.", "For light polarised in the direction in which the crystal conducts best, the ε₂ of the transitions between bands is already over 1 at 0.3 eV, the lowest energy that is looked at, so no onset is given. A clear window, in which it stays under 1 just above the plasmon, is looked for only where the plasmon lies under 5 eV.", "At 633 nm, depending on the polarisation, the reflectance runs from 53 to 60%, a contrast of 8 points by the unrounded values.", "The absorption of a small sphere of it in water has no strong, clear peak between 0.5 and 5 eV, but rises to 84 μm² per μm³ by 5 eV. The sphere's plasmon needs ε₁ near −3.5 and a small ε₂.", "From 3.17 eV to 4.61 eV, ε₁ is negative for one polarisation and positive for another. But to count as hyperbolic it has to be larger in size than ε₂ in both, and no such range is 0.05 eV wide. Within that stretch it comes nearest at 3.70 eV, where ε is −1.1 + 6.7i along b and 0.92 + 5.4i along a."]}, "run_times": {"this_property": ["r²SCAN single point with independent-particle optics (12 atoms, 160 k-points, 80-point k-mesh for the optics, 269 bands, k·p interpolation between the k-points): 96 s on 16 vCPUs (Intel Xeon)."]}}